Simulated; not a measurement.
{"material": "amorphous Sc₀.₆Tb₀.₄O₁.₅ on Si", "family": "amorphous insulators on silicon, germanium and other cubic channels", "design": {"channel": "Si", "host": "Sc", "guest": "Tb", "share": 0.4, "nitrogen": 0}, "what": "one periodic stack of amorphous Sc₀.₆Tb₀.₄O₁.₅ and Si(001), with two interfaces", "formula": "Sc28Tb18O85Si88", "method": "A stack is periodic, with two abrupt interfaces on Si(001), and has no native oxide, interlayer, hydrogen or fixed charge. The insulator has just enough extra anions to take the electrons of the faces' cut bonds. The insulator was melted and quenched between the faces by the learned potential PET-MAD, with every mass set to 25 u, under restraints that keep the channel whole, its back bonds free of anions, the anions apart and the film unpolarised. Then r²SCAN relaxed it for up to about eight steps at one k-point, with the channel's inner planes held, and lined up the two sides by the potentials at their atoms. The insulator's edges are medians over 6 cells of the glass alone, which PET-MAD quenched and r²SCAN relaxed. They are from PBE0 with 1/ε∞ of exact exchange, in one snapshot of PET-MAD's zero-point and 300 K vibrations. The channel's edges are HSE06's at r²SCAN's lattice, with the valence edge raised as spin–orbit coupling raises r²SCAN's. The code is our DFT code, but for the channel's lattice and spin–orbit shift and the glass's ε∞, which are VASP's.", "check_against_measurements": {"summary": "This method failed its check, against internal photoemission from one group on 12 channels and photoemission from seven groups on silicon. Between channels, a change in the insulator's conduction edge over the channel's valence edge was 0.68 eV off (root mean square), where 0.5 was allowed and predicting no change gives 0.70. A change of insulator was 0.69 eV off for electrons, against 0.64, and 0.87 for holes, against 0.92. Without silica, both were about twice as far off as predicting no change. Against internal photoemission, the conduction edges of insulators other than silica lay 0.5 eV too low on silicon, on average, and 0.5 eV too high on germanium. Barriers for holes were 0.7 eV too high on average, and Al₂O₃'s and HfO₂'s on silicon 0.9 to 2.3 eV too high. Nine of the alloy channels weren't compared, SiGe among them. The channel's gap, which the barrier for electrons subtracts, is unchecked, as are the density, the permittivity and the bonds.", "properties": {}}, "known_limit": "Where our DFT code holds a lanthanide's 4f shell in the core, it uses pslibrary's PAW files with an added f projector. That projector was set by agreement with VASP, so a repeat in VASP isn't wholly independent.", "caveats": ["The potential feels no long-range field, and it sets where the ions near the interface end up, and so the interface's dipole. Melting eight pairs again in r²SCAN moved their mean barriers by up to 0.7 eV, and the standard errors leave that out.", "A stack has a gap if r²SCAN gives it over 0.3 eV at its one k-point. The others are averaged in, and the mean is unsound if they are the majority.", "The learned potential treated Tb as Y. DFT has Tb with its 4f shell in the core, so the edges leave out any 4f levels.", "By our own rule, a cell is partly crystallised if its cations' strongest Bragg peak is over half a perfect crystal's. Glassy ones have 0.15 to 0.4 of it, and some lie between.", "The hybrid's gaps of these glasses can miss those of real films by about 2 eV either way. Silica's is 9.9 eV against a measured 8.9 (Afanas'ev and Stesmans, 2000)."], "against_photoemission": "This very pair wasn't compared. In the check's Sc₂O₃ on Si, the insulator's conduction edge over the channel's valence edge is 0.33 eV below one group's measured value, and the barrier for holes is 0.51 eV above what follows from that group's gap of the insulator. This design may miss by another amount.", "this_stack": {"electron_barrier_ev": 2.136, "hole_barrier_ev": 2.355, "r2scan_gap_at_one_k_point_ev": 1.084}, "mean_of_all_stacks": {"electron_barrier_ev": 1.682, "hole_barrier_ev": 2.811, "percent_with_a_gap": 90.0}, "partly_crystallised": false, "strongest_bragg_peak_of_the_cations": 0.21, "mean_atom_of_the_channel_faces": {"bonds_to_insulator_anions": 2.0, "bonds_to_insulator_cations": 0.0, "bonds_along_the_face": 0.0, "share_with_under_four_bonds": 0.0}, "largest_force_left_ev_angstrom": 0.06, "quench_ps": 13.8, "structure_from_learned_potential": {"lattice_angstrom": [[10.88, 0.0, 0.0], [0.0, 10.88, 0.0], [0.0, 0.0, 30.66]], "sites_fractional": [["Si", 0.0259, 0.013, 0.4421], ["Si", 0.2295, 0.2303, 0.4436], ["Si", 0.9692, 0.4807, 0.4444], ["Si", 0.2666, 0.7684, 0.4454], ["Si", 0.4758, 0.9751, 0.4512], ["Si", 0.7575, 0.279, 0.4492], ["Si", 0.5273, 0.5255, 0.4525], ["Si", 0.7393, 0.7262, 0.4386], ["Si", 0.12, 0.3748, 0.4018], ["Si", 0.3739, 0.1184, 0.402], ["Si", 0.1307, 0.8739, 0.3974], ["Si", 0.3777, 0.6221, 0.4044], ["Si", 0.6218, 0.3816, 0.4018], ["Si", 0.8674, 0.1251, 0.4056], ["Si", 0.6213, 0.876, 0.4027], ["Si", 0.8728, 0.6159, 0.3949], ["Si", 0.9953, 0.2475, 0.3572], ["Si", 0.2532, 0.0007, 0.3539], ["Si", 0.0005, 0.7488, 0.3547], ["Si", 0.2499, 0.4996, 0.3578], ["Si", 0.4989, 0.2492, 0.3577], ["Si", 0.7481, 0.0007, 0.3578], ["Si", 0.4982, 0.7491, 0.3569], ["Si", 0.7444, 0.4951, 0.3529], ["Si", 0.125, 0.125, 0.3105], ["Si", 0.375, 0.375, 0.3105], ["Si", 0.125, 0.625, 0.3105], ["Si", 0.375, 0.875, 0.3105], ["Si", 0.625, 0.125, 0.3105], ["Si", 0.875, 0.375, 0.3105], ["Si", 0.625, 0.625, 0.3105], ["Si", 0.875, 0.875, 0.3105], ["Si", 0.0, 0.0, 0.2661], ["Si", 0.25, 0.25, 0.2661], ["Si", 0.0, 0.5, 0.2661], ["Si", 0.25, 0.75, 0.2661], ["Si", 0.5, 0.0, 0.2661], ["Si", 0.75, 0.25, 0.2661], ["Si", 0.5, 0.5, 0.2661], ["Si", 0.75, 0.75, 0.2661], ["Si", 0.125, 0.375, 0.2218], ["Si", 0.375, 0.125, 0.2218], ["Si", 0.125, 0.875, 0.2218], ["Si", 0.375, 0.625, 0.2218], ["Si", 0.625, 0.375, 0.2218], ["Si", 0.875, 0.125, 0.2218], ["Si", 0.625, 0.875, 0.2218], ["Si", 0.875, 0.625, 0.2218], ["Si", 0.0, 0.25, 0.1774], ["Si", 0.25, 0.0, 0.1774], ["Si", 0.0, 0.75, 0.1774], ["Si", 0.25, 0.5, 0.1774], ["Si", 0.5, 0.25, 0.1774], ["Si", 0.75, 0.0, 0.1774], ["Si", 0.5, 0.75, 0.1774], ["Si", 0.75, 0.5, 0.1774], ["Si", 0.125, 0.125, 0.1331], ["Si", 0.375, 0.375, 0.1331], ["Si", 0.125, 0.625, 0.1331], ["Si", 0.375, 0.875, 0.1331], ["Si", 0.625, 0.125, 0.1331], ["Si", 0.875, 0.375, 0.1331], ["Si", 0.625, 0.625, 0.1331], ["Si", 0.875, 0.875, 0.1331], ["Si", 0.9969, 0.0021, 0.0877], ["Si", 0.253, 0.2496, 0.0889], ["Si", 0.9989, 0.5031, 0.0884], ["Si", 0.2501, 0.7484, 0.0868], ["Si", 0.503, 0.9984, 0.086], ["Si", 0.7508, 0.2505, 0.0874], ["Si", 0.4951, 0.5063, 0.0906], ["Si", 0.7436, 0.7569, 0.0882], ["Si", 0.1344, 0.3852, 0.0457], ["Si", 0.3756, 0.1232, 0.0427], ["Si", 0.1172, 0.8689, 0.0439], ["Si", 0.3811, 0.6267, 0.0414], ["Si", 0.6206, 0.3848, 0.0484], ["Si", 0.8815, 0.1347, 0.0403], ["Si", 0.6275, 0.878, 0.0371], ["Si", 0.8691, 0.6307, 0.0462], ["Si", 0.0463, 0.2386, 0.0008], ["Si", 0.2304, 0.0052, 0.0016], ["Si", 0.967, 0.7684, 0.9987], ["Si", 0.27, 0.4889, 0.9965], ["Si", 0.4766, 0.2854, 0.0049], ["Si", 0.773, 0.9965, 0.9944], ["Si", 0.5273, 0.7189, 0.9936], ["Si", 0.7356, 0.5154, 0.0034], ["O", 0.3743, 0.8638, 0.4642], ["O", 0.9661, 0.4656, 0.6295], ["Tb", 0.9629, 0.4353, 0.5561], ["Sc", 0.3993, 0.8917, 0.5466], ["O", 0.4241, 0.3158, 0.8407], ["O", 0.0235, 0.2285, 0.5564], ["O", 0.7774, 0.9, 0.7519], ["O", 0.6065, 0.9572, 0.8297], ["Tb", 0.9251, 0.8716, 0.904], ["O", 0.6143, 0.185, 0.8796], ["O", 0.5969, 0.4279, 0.784], ["O", 0.0655, 0.4583, 0.7228], ["Sc", 0.357, 0.7109, 0.7256], ["O", 0.7311, 0.0577, 0.9485], ["Tb", 0.9438, 0.7973, 0.7194], ["O", 0.4869, 0.2808, 0.6684], ["O", 0.9741, 0.7097, 0.6524], ["O", 0.2154, 0.5523, 0.9514], ["Tb", 0.7236, 0.7332, 0.5442], ["O", 0.2506, 0.1976, 0.7363], ["O", 0.9639, 0.1881, 0.6491], ["O", 0.7788, 0.239, 0.8129], ["O", 0.5333, 0.3149, 0.5789], ["O", 0.9806, 0.494, 0.8645], ["O", 0.7866, 0.9639, 0.5783], ["Tb", 0.423, 0.2252, 0.9043], ["O", 0.0473, 0.3067, 0.9533], ["Sc", 0.3058, 0.6908, 0.9109], ["O", 0.2325, 0.1833, 0.8887], ["O", 0.7137, 0.1366, 0.636], ["O", 0.4731, 0.7555, 0.6708], ["Sc", 0.2024, 0.0224, 0.7219], ["O", 0.3563, 0.5282, 0.7342], ["O", 0.4675, 0.7379, 0.9452], ["O", 0.4902, 0.4801, 0.5012], ["O", 0.2251, 0.7432, 0.6805], ["O", 0.5102, 0.7223, 0.5522], ["O", 0.8124, 0.4392, 0.967], ["Sc", 0.3823, 0.3679, 0.6239], ["Sc", 0.5199, 0.655, 0.6174], ["O", 0.017, 0.7101, 0.7829], ["Sc", 0.2365, 0.3887, 0.7235], ["O", 0.0019, 0.5537, 0.4889], ["O", 0.0134, 0.9413, 0.4893], ["Sc", 0.0431, 0.1955, 0.8945], ["O", 0.4311, 0.021, 0.8962], ["Tb", 0.4044, 0.4982, 0.8064], ["O", 0.8731, 0.2775, 0.8958], ["Tb", 0.1513, 0.1727, 0.6201], ["O", 0.7082, 0.6712, 0.8277], ["Sc", 0.6464, 0.9594, 0.6208], ["Tb", 0.9957, 0.4965, 0.9332], ["O", 0.6395, 0.6168, 0.9788], ["Sc", 0.7158, 0.2845, 0.9254], ["O", 0.694, 0.756, 0.6202], ["Sc", 0.8211, 0.3988, 0.8475], ["O", 0.233, 0.0236, 0.6584], ["O", 0.1368, 0.1217, 0.9931], ["Tb", 0.1385, 0.5855, 0.6376], ["Sc", 0.0038, 0.7428, 0.503], ["O", 0.121, 0.1262, 0.4597], ["O", 0.6055, 0.9782, 0.6875], ["Sc", 0.6588, 0.3963, 0.5408], ["O", 0.4438, 0.1221, 0.7876], ["Sc", 0.6329, 0.8064, 0.7091], ["Tb", 0.4236, 0.9184, 0.7993], ["Sc", 0.2368, 0.9857, 0.8943], ["O", 0.5068, 0.02, 0.5004], ["Sc", 0.1365, 0.8357, 0.8074], ["O", 0.363, 0.5485, 0.6099], ["O", 0.9009, 0.9445, 0.8366], ["Tb", 0.3105, 0.6032, 0.5436], ["Sc", 0.3234, 0.864, 0.6424], ["O", 0.3657, 0.9401, 0.7299], ["Sc", 0.9313, 0.8657, 0.6098], ["O", 0.6788, 0.2642, 0.4936], ["O", 0.8735, 0.3729, 0.4627], ["O", 0.8215, 0.7714, 0.4801], ["O", 0.1853, 0.7973, 0.8792], ["O", 0.4231, 0.6159, 0.8689], ["Sc", 0.7489, 0.8547, 0.8155], ["O", 0.2069, 0.3651, 0.6581], ["O", 0.6455, 0.187, 0.7429], ["Tb", 0.2565, 0.2067, 0.8123], ["O", 0.0494, 0.0216, 0.9092], ["O", 0.0609, 0.9493, 0.7544], ["Sc", 0.9221, 0.1115, 0.7978], ["O", 0.0349, 0.0079, 0.5884], ["O", 0.6363, 0.632, 0.4612], ["O", 0.4718, 0.9571, 0.6007], ["O", 0.2968, 0.2581, 0.5845], ["O", 0.3664, 0.3753, 0.9824], ["O", 0.7635, 0.6656, 0.7144], ["Tb", 0.8022, 0.5832, 0.6475], ["Sc", 0.6877, 0.5892, 0.7714], ["Tb", 0.792, 0.0772, 0.7001], ["O", 0.843, 0.4735, 0.7843], ["O", 0.2684, 0.9348, 0.958], ["O", 0.5525, 0.2514, 0.9611], ["O", 0.7218, 0.8309, 0.8963], ["Sc", 0.7631, 0.326, 0.7513], ["O", 0.6189, 0.5064, 0.6303], ["Sc", 0.5804, 0.2242, 0.8121], ["O", 0.7835, 0.3838, 0.6865], ["Tb", 0.6197, 0.6436, 0.8922], ["O", 0.2222, 0.4102, 0.7951], ["O", 0.2751, 0.0368, 0.5404], ["Tb", 0.0411, 0.5179, 0.792], ["Tb", 0.4144, 0.1944, 0.5339], ["O", 0.7876, 0.3138, 0.5811], ["O", 0.0483, 0.2001, 0.8276], ["O", 0.2018, 0.7218, 0.4906], ["O", 0.2866, 0.7846, 0.5847], ["Sc", 0.966, 0.3468, 0.6809], ["O", 0.685, 0.4464, 0.8893], ["O", 0.932, 0.7451, 0.559], ["Sc", 0.6518, 0.3155, 0.6357], ["O", 0.8697, 0.9242, 0.6682], ["O", 0.2442, 0.9905, 0.8243], ["Sc", 0.1006, 0.0686, 0.5307], ["O", 0.2887, 0.7535, 0.7873], ["Tb", 0.4752, 0.1243, 0.7137], ["Sc", 0.6128, 0.9969, 0.8938], ["O", 0.8778, 0.8867, 0.9816], ["O", 0.7727, 0.5426, 0.5504], ["O", 0.5431, 0.7337, 0.7598], ["O", 0.9093, 0.2082, 0.7391], ["O", 0.1353, 0.5442, 0.5679], ["O", 0.2968, 0.2803, 0.4862], ["Sc", 0.867, 0.1448, 0.5926], ["O", 0.9859, 0.7026, 0.9508]]}, "structure_after_r2scan": {"lattice_angstrom": [[10.88, 0.0, 0.0], [0.0, 10.88, 0.0], [0.0, 0.0, 30.66]], "sites_fractional": [["Si", 0.0255, 0.0133, 0.4409], ["Si", 0.2284, 0.2301, 0.4421], ["Si", 0.9694, 0.4814, 0.4429], ["Si", 0.2653, 0.7687, 0.4438], ["Si", 0.4754, 0.9744, 0.4492], ["Si", 0.758, 0.2803, 0.4479], ["Si", 0.526, 0.5264, 0.4514], ["Si", 0.7388, 0.7258, 0.4376], ["Si", 0.1201, 0.3756, 0.401], ["Si", 0.3739, 0.1189, 0.4013], ["Si", 0.1294, 0.8744, 0.3965], ["Si", 0.3766, 0.622, 0.4038], ["Si", 0.6211, 0.3819, 0.4014], ["Si", 0.8664, 0.1247, 0.4054], ["Si", 0.6219, 0.8764, 0.402], ["Si", 0.8717, 0.6161, 0.394], ["Si", 0.9949, 0.2473, 0.3568], ["Si", 0.2534, 0.0007, 0.3534], ["Si", 0.9998, 0.7484, 0.3541], ["Si", 0.25, 0.4995, 0.357], ["Si", 0.4991, 0.2494, 0.357], ["Si", 0.7484, 0.0006, 0.357], ["Si", 0.4983, 0.7488, 0.3565], ["Si", 0.7436, 0.4944, 0.3524], ["Si", 0.125, 0.125, 0.3105], ["Si", 0.375, 0.375, 0.3105], ["Si", 0.125, 0.625, 0.3105], ["Si", 0.375, 0.875, 0.3105], ["Si", 0.625, 0.125, 0.3105], ["Si", 0.875, 0.375, 0.3105], ["Si", 0.625, 0.625, 0.3105], ["Si", 0.875, 0.875, 0.3105], ["Si", 0.0, 0.0, 0.2661], ["Si", 0.25, 0.25, 0.2661], ["Si", 0.0, 0.5, 0.2661], ["Si", 0.25, 0.75, 0.2661], ["Si", 0.5, 0.0, 0.2661], ["Si", 0.75, 0.25, 0.2661], ["Si", 0.5, 0.5, 0.2661], ["Si", 0.75, 0.75, 0.2661], ["Si", 0.125, 0.375, 0.2218], ["Si", 0.375, 0.125, 0.2218], ["Si", 0.125, 0.875, 0.2218], ["Si", 0.375, 0.625, 0.2218], ["Si", 0.625, 0.375, 0.2218], ["Si", 0.875, 0.125, 0.2218], ["Si", 0.625, 0.875, 0.2218], ["Si", 0.875, 0.625, 0.2218], ["Si", 0.0, 0.25, 0.1774], ["Si", 0.25, 0.0, 0.1774], ["Si", 0.0, 0.75, 0.1774], ["Si", 0.25, 0.5, 0.1774], ["Si", 0.5, 0.25, 0.1774], ["Si", 0.75, 0.0, 0.1774], ["Si", 0.5, 0.75, 0.1774], ["Si", 0.75, 0.5, 0.1774], ["Si", 0.125, 0.125, 0.1331], ["Si", 0.375, 0.375, 0.1331], ["Si", 0.125, 0.625, 0.1331], ["Si", 0.375, 0.875, 0.1331], ["Si", 0.625, 0.125, 0.1331], ["Si", 0.875, 0.375, 0.1331], ["Si", 0.625, 0.625, 0.1331], ["Si", 0.875, 0.875, 0.1331], ["Si", 0.9979, 0.0008, 0.0874], ["Si", 0.254, 0.2486, 0.0891], ["Si", 0.0012, 0.5008, 0.0886], ["Si", 0.2519, 0.7473, 0.0868], ["Si", 0.5023, 0.9978, 0.0862], ["Si", 0.7514, 0.2503, 0.0877], ["Si", 0.4966, 0.5047, 0.0904], ["Si", 0.7454, 0.7553, 0.0878], ["Si", 0.1355, 0.3823, 0.0453], ["Si", 0.3756, 0.123, 0.0428], ["Si", 0.1216, 0.8686, 0.0436], ["Si", 0.3817, 0.624, 0.0408], ["Si", 0.6227, 0.3833, 0.048], ["Si", 0.8809, 0.1356, 0.0401], ["Si", 0.6249, 0.8756, 0.0371], ["Si", 0.8728, 0.6272, 0.0462], ["Si", 0.0463, 0.237, 0.0001], ["Si", 0.2316, 0.0069, 0.0008], ["Si", 0.9726, 0.7653, 0.9993], ["Si", 0.274, 0.4823, 0.9962], ["Si", 0.4807, 0.2808, 0.0048], ["Si", 0.7742, 0.9918, 0.9965], ["Si", 0.5286, 0.7156, 0.9929], ["Si", 0.7381, 0.5142, 0.0031], ["O", 0.3736, 0.864, 0.4616], ["O", 0.9661, 0.4547, 0.6295], ["Tb", 0.9631, 0.431, 0.5555], ["Sc", 0.3995, 0.8893, 0.5456], ["O", 0.4364, 0.2984, 0.8366], ["O", 0.0223, 0.2246, 0.556], ["O", 0.7787, 0.8927, 0.7511], ["O", 0.61, 0.976, 0.8273], ["Tb", 0.9034, 0.891, 0.9088], ["O", 0.6193, 0.1764, 0.8822], ["O", 0.6013, 0.4393, 0.776], ["O", 0.0674, 0.4512, 0.7216], ["Sc", 0.3575, 0.7028, 0.7238], ["O", 0.748, 0.0352, 0.9461], ["Tb", 0.946, 0.7884, 0.7185], ["O", 0.4882, 0.2733, 0.6666], ["O", 0.9759, 0.7018, 0.6507], ["O", 0.218, 0.5442, 0.9508], ["Tb", 0.7251, 0.7333, 0.5437], ["O", 0.2506, 0.1882, 0.7337], ["O", 0.9616, 0.1828, 0.6491], ["O", 0.775, 0.2302, 0.8118], ["O", 0.5326, 0.3089, 0.5776], ["O", 0.9861, 0.4805, 0.8652], ["O", 0.789, 0.9568, 0.5778], ["Tb", 0.4253, 0.225, 0.9031], ["O", 0.0448, 0.3062, 0.9528], ["Sc", 0.3135, 0.6798, 0.9101], ["O", 0.2354, 0.181, 0.8866], ["O", 0.7148, 0.1297, 0.635], ["O", 0.4742, 0.7478, 0.6696], ["Sc", 0.2017, 0.0123, 0.7211], ["O", 0.3575, 0.5201, 0.7319], ["O", 0.4705, 0.7339, 0.9439], ["O", 0.4877, 0.4816, 0.5001], ["O", 0.2261, 0.7351, 0.6788], ["O", 0.5119, 0.7208, 0.5512], ["O", 0.8131, 0.4403, 0.9654], ["Sc", 0.3846, 0.3632, 0.6221], ["Sc", 0.5207, 0.6497, 0.6154], ["O", 0.0158, 0.7012, 0.7836], ["Sc", 0.2386, 0.3801, 0.7224], ["O", 0.0031, 0.5537, 0.4874], ["O", 0.0131, 0.9417, 0.488], ["Sc", 0.0486, 0.1954, 0.8935], ["O", 0.4297, 0.0198, 0.8928], ["Tb", 0.415, 0.4866, 0.8035], ["O", 0.8712, 0.2615, 0.8949], ["Tb", 0.1519, 0.1696, 0.6204], ["O", 0.7098, 0.6725, 0.8273], ["Sc", 0.6467, 0.9534, 0.6196], ["Tb", 0.0001, 0.4998, 0.9337], ["O", 0.6418, 0.6148, 0.9784], ["Sc", 0.7194, 0.2848, 0.9259], ["O", 0.6934, 0.7518, 0.6201], ["Sc", 0.8273, 0.3844, 0.847], ["O", 0.2329, 0.0156, 0.6574], ["O", 0.1353, 0.1199, 0.9906], ["Tb", 0.1407, 0.5723, 0.6377], ["Sc", 0.0047, 0.7427, 0.5014], ["O", 0.12, 0.127, 0.4581], ["O", 0.6074, 0.9706, 0.686], ["Sc", 0.6589, 0.3957, 0.5414], ["O", 0.4377, 0.1041, 0.7841], ["Sc", 0.6325, 0.7986, 0.7072], ["Tb", 0.4222, 0.9049, 0.7974], ["Sc", 0.2381, 0.9795, 0.8931], ["O", 0.5089, 0.0174, 0.4985], ["Sc", 0.1382, 0.8256, 0.8072], ["O", 0.3633, 0.5447, 0.6084], ["O", 0.8908, 0.9511, 0.8379], ["Tb", 0.3097, 0.6002, 0.5418], ["Sc", 0.3241, 0.8573, 0.6416], ["O", 0.3636, 0.9267, 0.7276], ["Sc", 0.9377, 0.8605, 0.6092], ["O", 0.6798, 0.267, 0.4924], ["O", 0.8751, 0.3725, 0.4607], ["O", 0.8219, 0.7708, 0.4788], ["O", 0.2064, 0.7902, 0.8774], ["O", 0.4297, 0.6031, 0.8676], ["Sc", 0.7473, 0.8568, 0.8153], ["O", 0.2127, 0.3608, 0.6567], ["O", 0.6417, 0.1742, 0.7435], ["Tb", 0.2605, 0.1973, 0.8105], ["O", 0.053, 0.0198, 0.9064], ["O", 0.0614, 0.9402, 0.7541], ["Sc", 0.9223, 0.1115, 0.7974], ["O", 0.0375, 0.0051, 0.5873], ["O", 0.6351, 0.6326, 0.4601], ["O", 0.4713, 0.9529, 0.6002], ["O", 0.2962, 0.2543, 0.5827], ["O", 0.3726, 0.3714, 0.9808], ["O", 0.7662, 0.6609, 0.7122], ["Tb", 0.803, 0.5762, 0.6454], ["Sc", 0.7007, 0.5899, 0.7708], ["Tb", 0.7945, 0.0708, 0.6993], ["O", 0.8458, 0.4639, 0.7845], ["O", 0.2731, 0.9388, 0.9573], ["O", 0.5575, 0.2395, 0.9618], ["O", 0.7094, 0.8289, 0.8932], ["Sc", 0.7478, 0.3233, 0.7511], ["O", 0.6187, 0.4988, 0.6259], ["Sc", 0.5877, 0.1725, 0.8134], ["O", 0.7769, 0.3775, 0.686], ["Tb", 0.6225, 0.6354, 0.8912], ["O", 0.2291, 0.4001, 0.7931], ["O", 0.2766, 0.0338, 0.538], ["Tb", 0.0455, 0.5077, 0.7918], ["Tb", 0.4153, 0.1923, 0.5313], ["O", 0.786, 0.3082, 0.58], ["O", 0.0475, 0.2035, 0.8264], ["O", 0.2019, 0.7222, 0.4892], ["O", 0.2875, 0.782, 0.5828], ["Sc", 0.959, 0.338, 0.683], ["O", 0.6907, 0.4386, 0.8875], ["O", 0.9346, 0.7433, 0.5576], ["Sc", 0.6516, 0.3086, 0.6345], ["O", 0.8782, 0.9194, 0.6674], ["O", 0.2413, 0.9827, 0.8222], ["Sc", 0.1018, 0.0672, 0.5298], ["O", 0.2866, 0.7427, 0.7854], ["Tb", 0.4724, 0.1144, 0.7112], ["Sc", 0.6092, 0.9925, 0.8948], ["O", 0.8806, 0.8833, 0.9867], ["O", 0.7745, 0.5411, 0.5506], ["O", 0.5432, 0.7358, 0.7591], ["O", 0.9056, 0.2079, 0.7386], ["O", 0.1353, 0.5387, 0.5673], ["O", 0.294, 0.2811, 0.485], ["Sc", 0.8677, 0.1393, 0.5917], ["O", 0.9862, 0.7095, 0.9494]]}, "definitions": "The barrier for holes is the channel's valence edge less the insulator's, and that for electrons is the insulator's conduction edge less the channel's. By our own rule, the glass's valence edge passes over one filled level for every 20 anions, which in oxides usually puts it 0.2 to 0.7 eV under the highest, and with nitrogen can put it further. Its conduction edge passes over up to as many empty levels that are spread over fewer than ten atoms.", "run_times": ["r²SCAN and HSE06 on the channel's crystal in our DFT code (8 atoms): 26 s on 16 vCPUs (Intel Xeon).", "melt, quench and vibrations of the glass with PET-MAD, 6 runs (100 atoms): 1,749 to 2,711 s each on 4 vCPUs (AMD EPYC).", "r²SCAN relaxation of the glass in our DFT code, 6 runs (100 atoms): 180 to 730 s each on 16 vCPUs (AMD EPYC, Intel Xeon).", "levels of the glass in our DFT code, once with HSE06 and twice with dielectric-dependent PBE0, 6 runs (100 atoms): 211 to 545 s each on 16 vCPUs (AMD EPYC, Intel Xeon).", "melt and quench of the insulator on the channel with PET-MAD, 10 runs (219 atoms): 532 to 1,207 s each on 16 vCPUs (AMD EPYC, Intel Xeon).", "r²SCAN relaxation of the stack in our DFT code, 10 runs (219 atoms): 108 to 505 s each on 16 vCPUs (AMD EPYC, Intel Xeon)."]}